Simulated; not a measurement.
{"formula": "Y2NiAs2", "space_group": "P6_3/mmc", "property": "orbital make-up of the electronic states", "method": {"name": "r²SCAN, with Löwdin's projections of the states", "program": "our DFT code", "known_error": "In our tests on 61 crystals, our DFT code and VASP agreed within 0.05 eV on a centre and 1 point on a share nine times in ten, but another choice of orbitals often changes a share by 10 to 60% of itself, and typically moves a centre by 0.1 eV, or by 0.3 for an early metal's d and 0.7 for a metal's p."}, "notes": ["Our DFT code projects the states on free atoms' orbitals, made orthogonal by Löwdin's method, and our own script averages over energy, so counts and shares are approximate.", "A shell's centre is the mean energy of the middle 80% of its filled states, over all its element's atoms, and its marks are the means around their 10% and 90% points. Its count includes its share of the bonds, so a formally empty shell has one too.", "Energies are from the Fermi level, and states are counted down to −12 eV, or −17 for Y 4d, As 4s and As 4p. A shell may have gaps between its marks, so its centre is a mean and needn't be a level. Weight in a distant band can pull a mark far out, and the centre too.", "Densities of states are of both spins, and are converged to about 5%, except beside narrow peaks and in dips. Those at the Fermi level are averaged over about 0.1 eV, so beside a steep edge they take in its tail.", "The rest of the states lies in shells that aren't named, such as most elements' outer s, or in no orbital, as between the atoms. Most metals' empty p shells aren't projected on, so their neighbours' counts and shares take in part of that weight.", "The d shell of Y is wide enough to take in part of the neighbours' states, so its weight in the filled states and at the Fermi level can be too high."], "values": {"filled_shells": {"Y 4d": {"electrons_per_atom": 2.0, "centre_eV": null, "lower_mark_eV": null, "upper_mark_eV": -0.8}, "Ni 3d": {"electrons_per_atom": 9.0, "centre_eV": -1.66, "lower_mark_eV": -3.4, "upper_mark_eV": -0.8}, "As 4s": {"electrons_per_atom": 1.5, "centre_eV": -11.22, "lower_mark_eV": -12.1, "upper_mark_eV": -9.7}, "As 4p": {"electrons_per_atom": 4.0, "centre_eV": -3.22, "lower_mark_eV": -5.1, "upper_mark_eV": -1.3}}, "states_at_the_fermi_level_per_eV_per_atom": 0.24, "mean_states_per_eV_per_atom_in_ranges_from_the_fermi_level": {"−1.5 to 0 eV": 0.77, "−0.3 to 0 eV": 0.18, "0 to 0.3 eV": 0.31, "0 to 1.5 eV": 0.3}, "shares_at_the_fermi_level_percent": {"Y 4d": 59, "Ni 3d": 21, "As 4p": 12, "the rest": 8}, "states_at_the_fermi_level_per_eV_per_atom_of_its_element": {"Y 4d": 0.35, "Ni 3d": 0.25, "As 4s": 0.001, "As 4p": 0.072}}, "structure": {"cell": {"a": 4.079, "c": 14.317}, "sites": [["Y", "4f", "1/3", "2/3", 0.6173], ["Ni", "2b", 0, 0, 0.25], ["As", "2a", 0, 0, 0], ["As", "2c", "1/3", "2/3", 0.25]], "relaxed_in": "r²SCAN", "starting_structure": "a calculated one from the Open Quantum Materials Database"}, "ground_state": {"method": "r²SCAN", "program": "our DFT code", "energy_above_hull_meV_per_atom": 36, "magnetic_order": "none"}, "notes_on_the_results": {"notes": ["Part of Y 4d lies far down, among the s bands, which pull its lower mark down to −9.0 eV, and can pull its centre too, which comes out at −3.06 eV, so neither is given as a value.", "Within 1.5 eV of the Fermi level the density of states, per eV and atom and averaged over about 0.1 eV, is highest (1.65) at −0.80 eV. It stays above half of that from −1.03 to −0.63 eV. Within 1.5 eV of the Fermi level it is lowest (0.14) at +1.20 eV."]}, "run_times": {"this_property": ["Our DFT code, r²SCAN single point with density of states (10 atoms, 300 k-points, 1,805-point k-mesh for the density of states): 15 s on 16 vCPUs (AMD EPYC)."]}}